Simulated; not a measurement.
{"formula": "Mg2PdSn", "space_group": "Pmmn", "property": "relaxed structure and formation energy", "method": {"name": "r²SCAN", "program": "dft", "known_error": "On alloys and other crystals with few anions or none in our tests, it missed measured formation enthalpies by 0.05 eV per atom and volumes by 1.5% on average. Its competing phases and elements may have used any of our builds. Put on one zero, their energies agreed within 0.13 meV per atom in nine of ten, but about one magnetic run in fifty ended in another state."}, "notes": ["A learned potential took the relaxation's first steps, and DFT finished it. No distortion of lower symmetry was looked for, except any that an order of spins or orbitals brings, so the crystal may be unstable against one.", "The values with spin–orbit coupling rest on a further run, with no atom moved. All the others leave it out.", "The hull is built from a list of measured and predicted phases of these elements, in the same method. Most of those were relaxed by a learned potential and then loosely by DFT, which in a few left the potential's cell as it was.", "In our tests the cohesive energies of 22 transition metals missed by 0.4 eV per atom on average, and a compound carries its elements' errors in proportion.", "The states at the Fermi level are averaged over about 0.1 eV.", "The formation energy is relative to hcp Mg, fcc Pd (ferromagnetic in r²SCAN, unlike the real metal; the moments lower that metal by about 10 meV per Pd atom) and grey Sn.", "r²SCAN puts grey tin, the reference for Sn, about 0.1 eV per atom too far below white tin, the metal (against the real difference in Mehl et al., arXiv:2010.07168). So a metal's formation energy can be about 0.1 eV too high for each Sn atom, as our fit to measured intermetallics also finds, with a wide scatter. That changes its energy above the hull only where elemental Sn is a competing phase."], "values": {"formation_energy_eV_per_atom": -0.412, "energy_above_hull_meV_per_atom": 73, "cohesive_energy_eV_per_atom": 3.11, "band_gap_eV": 0.0, "states_at_fermi_level_per_eV_per_atom": 0.23, "unenhanced_sommerfeld_coefficient_mJ_per_K2_per_mol_of_atoms": 0.54, "density_g_per_cm3": 6.09, "volume_Å3_per_atom": 18.66, "magnetic_order": "none", "formation_energy_with_spin_orbit_eV_per_atom": -0.409, "band_gap_with_spin_orbit_eV": 0.0, "states_at_fermi_level_with_spin_orbit_per_eV_per_atom": 0.22, "dimensions_of_bonding": 3, "is_polar": false, "nearest_neighbours_Å": {"Mg–Pd": 2.91, "Mg–Sn": 2.93}, "neighbours": {"Mg": "4 Pd (2 at 2.91, 1 at 2.96 and 1 at 3.06 Å), 4 Sn (1 at 2.93, 2 at 2.96 and 1 at 3.08 Å) and 4 Mg (2 at 2.97, 1 at 3.00 and 1 at 3.03 Å) [anticuboctahedron]", "Pd": "8 Mg (4 at 2.91, 2 at 2.96 and 2 at 3.06 Å) and 4 Sn (2 at 2.95 and 2 at 3.02 Å) [anticuboctahedron]", "Sn": "8 Mg (2 at 2.93, 4 at 2.96 and 2 at 3.08 Å) and 4 Pd (2 at 2.95 and 2 at 3.02 Å) [anticuboctahedron]"}, "lowest_mixture_of_other_formulas": [{"formula": "Mg2Sn", "space_group": "Fm-3m", "share_of_atoms": 0.45, "formation_energy_eV_per_atom": -0.26, "structure_is_from": "the Materials Project"}, {"formula": "Mg2Pd3Sn2", "space_group": "R3m", "share_of_atoms": 0.35, "formation_energy_eV_per_atom": -0.64, "structure_is_from": "OQMD"}, {"formula": "MgPd", "space_group": "Pm-3m", "share_of_atoms": 0.2, "formation_energy_eV_per_atom": -0.717, "structure_is_from": "the Materials Project"}], "energy_above_that_mixture_meV_per_atom": 73}, "structure": {"origin_choice": 2, "cell": {"a": 4.757, "b": 6.025, "c": 5.209}, "sites": [["Mg", "4e", 0.25, 0.5012, 0.1707], ["Pd", "2a", 0.25, 0.25, 0.6817], ["Sn", "2b", 0.25, 0.75, 0.6532]], "relaxed_in": "r²SCAN", "before_relaxation": {"source": "a calculated one from the Alexandria database", "space_group": "Pmmn", "origin_choice": 2, "cell": {"a": 4.783, "b": 6.072, "c": 5.264}, "sites": [["Mg", "4e", 0.25, 0.5008, 0.1676], ["Pd", "2a", 0.25, 0.25, 0.6911], ["Sn", "2b", 0.25, 0.75, 0.6469]]}}, "notes_on_the_results": {"notes": ["Another structure of this formula, one from Alexandria in space group P4/mmm, lies 1 meV per atom below the crystal, which counts as a tie, and its volume is about 5% larger.", "No moments survive from a start with parallel spins.", "Its electrons could fill whole bands, but these overlap the next by at least 1.71 eV."]}, "run_times": {"relaxation_and_ground_state": ["The learned potential PET-MAD, first guess at the structure, which DFT may not use (8 atoms): 13 s on 4 vCPUs (Intel Xeon).", "r²SCAN single point, 4 runs (8 atoms): from 10 s (240 k-points, light settings) to 31 s (240 k-points, spin-polarised, light settings) on 4 vCPUs (Intel Xeon), summing to 87 s.", "r²SCAN relaxation (8 atoms, 252 k-points, 6 steps): 9 s on 16 vCPUs (Intel Xeon).", "r²SCAN single point with band energies (8 atoms, 300 k-points, bands at 270 k-points): 5 s on 16 vCPUs (AMD EPYC).", "r²SCAN single point with density of states (8 atoms, 128 k-points, 1,024-point k-mesh for the density of states): 25 s on 4 vCPUs (Intel Xeon).", "r²SCAN+SOC single point with density of states (8 atoms, 128 k-points, 1,024-point k-mesh for the density of states): 33 s on 16 vCPUs (Intel Xeon).", "Together these used 21 vCPU-minutes."]}}